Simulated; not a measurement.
{"formula": "TiNb2B4", "space_group": "Immm", "property": "optical response and colour of a metal", "method": {"name": "r²SCAN", "program": "dft", "known_error": "In our tests on 21 metals, its reflectance near 633 nm missed the measured one by 4 percentage points in the median, but by 19 to 28 in copper, TiN and AuAl₂, and in an earlier test by 38 in VN."}, "notes": ["The spectrum is that of independent particles, without local fields or spin–orbit coupling. The free electrons' damping isn't calculated, but taken as 0.1 eV. The transitions between bands are smeared by 0.1 eV, and their lifetimes, which would smooth peaks and dips, are left out.", "A reflectance is a flat surface's at normal incidence, and the colour is that of its mirror reflection in daylight. They and ε are means over polarisations. The film is free-standing and has that mean ε, and the sunlight is AM1.5G. The sphere is far smaller than the wavelength, and a value for a range is a mean over photon energy.", "The lowest plasmon is taken as the first energy at which ε₁ rises through zero with an ε₂ under 2, or under 5 if that zero is sharp. The strongest peak of energy loss can lie far higher. Over 8 eV ε₁ often grazes zero, so the plasmon can be many eV wide, and another zero could have counted. Its energy hasn't been tested against measurement."], "values": {"unscreened_plasma_energy_of_free_electrons_eV": 4.25, "least_unscreened_plasma_energy_over_polarisations_eV": 4.1, "polarisation_of_plasmon_and_onset": "none, as they are those of the mean ε", "lowest_plasmon_eV": 22.59, "interband_onset_eV": null, "reflectance_percent": {"450 nm": 48, "550 nm": 50, "633 nm": 54, "650 nm": 54}, "permittivity_at_633_nm": {"ε1": 2.8, "ε2": 22}, "interband_ε2": {"0.5 eV": 51, "0.75 eV": 44, "1 eV": 39, "1.25 eV": 30, "1.5 eV": 26, "2 eV": 22, "3 eV": 17, "5 eV": 12}, "colour_CIELAB": {"L*": 77, "a*": 2, "b*": 3, "C*": 4}, "sunlight_absorbed_by_an_opaque_piece_percent": 43, "daylight_through_a_10_nm_film_percent": 23, "width_of_hyperbolic_range_eV": 0.0, "absorption_of_a_small_sphere_in_water_um2_per_um3": {"400 to 700 nm": 12, "700 to 1350 nm": 5.0}, "mean_interband_ε2_from_800_to_2500_nm": 37}, "structure": {"cell": {"a": 3.109, "b": 3.281, "c": 13.988}, "sites": [["Ti", "2a", 0, 0, 0], ["Nb", "4j", 0.5, 0, 0.1844], ["B", "4i", 0, 0, 0.4377], ["B", "4j", 0.5, 0, 0.3706]], "relaxed_in": "r²SCAN", "starting_structure": "a calculated one from the Open Quantum Materials Database"}, "ground_state": {"method": "r²SCAN", "program": "dft", "energy_above_hull_meV_per_atom": 18, "magnetic_order": "none"}, "notes_on_the_results": {"notes": ["The free electrons' plasma energy is 4.25 eV (4.5 along a, 4.1 along b and 4.1 along c). The mean ε₁ first rises through zero at 1.28 eV, but with an ε₂ of 31 that is too damped to count as a plasmon. The lowest zero that is sharp, or has little loss, is the plasmon at 22.59 eV.", "The mean ε₂ of the transitions between bands is already over 1 at 0.3 eV, the lowest energy that is looked at, so no onset is given. A clear window, in which it stays under 1 just above the plasmon, is looked for only where the plasmon lies under 5 eV.", "At 633 nm, depending on the polarisation, it reflects 51% along a, 54% along b and 55% along c, a contrast of 4 points.", "The absorption of a small sphere of it in water has no strong, clear peak between 0.5 and 5 eV, but rises to 43 μm² per μm³ by 5 eV. The sphere's plasmon needs ε₁ near −3.5 and a small ε₂.", "From 3.44 eV to 4.94 eV, ε₁ is negative for one polarisation and positive for another, and that is the widest of several such stretches. But to count as hyperbolic it has to be larger in size than ε₂ in both, and no such range is 0.05 eV wide. Within that stretch it comes nearest at 4.19 eV, where ε is 0.41 + 14i along a, 1.7 + 16i along b and −1.3 + 12i along c."]}, "run_times": {"this_property": ["r²SCAN single point with independent-particle optics (7 atoms, 784 k-points, 392-point k-mesh for the optics, 66 bands, k·p interpolation between the k-points): 45 s on 4 vCPUs (AMD EPYC)."]}}